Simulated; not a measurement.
{"step": "TiCl* + H* → Ti* + HCl*", "face": "C54-TiSi₂(111)", "about": "Part of a network of reactions for the thermal atomic layer deposition of TiSi2 on itself. The slab was cut from the crystal at rev-vdW-DF2's lattice (a = 4.805, b = 8.267, c = 8.541 Å), and is 6.9 Å thick, with its lowest 42% of atoms held and Si outermost. In rev-vdW-DF2 it had the lowest surface energy of 26 endings of 9 low-index faces that aren't polar, each in its smallest cell, at chemical potentials midway between those of the film's equilibria with its two neighbouring solids. In rev-vdW-DF2's tests of this slab with Cl, CO and an adatom, a finer k-mesh than the energies' moved an energy of adsorption by up to 0.01 eV (1.1%), a wider cell (where the site was the same) by 0.006 eV (0.5%), and more held layers by 0.04 eV (3.5%), where the percentages are of those energies' mean size. The film is taken to be this form of the crystal, though it may grow in another, or be amorphous.", "method": "Plane-wave PAW DFT in our DFT code. rev-vdW-DF2 made the structures and vibrations, from starts that learned potentials proposed, and r²SCAN+rVV10, optB88-vdW and RPBE are single points on those structures. optB88-vdW is close kin to rev-vdW-DF2, so their agreement shows little, and RPBE has no dispersion, so it binds large fragments too weakly. A star marks what is adsorbed. Each fragment is alone in its cell on a clean face, where a film that grows is crowded and rough. Energies are electronic, with no zero-point energy unless they say so. The slab is Ti24Si48, with its lowest 30 atoms held, in a cell of 1.36 nm² by 22.5 Å, with a dipole correction. Its k-mesh is 2×2 shifted for structures and 3×3 for energies, which are extrapolated from a Gaussian smearing of 0.2 eV. Each energy had a search for lower electronic states. rev-vdW-DF2's also tested for a magnet, and the other methods have spin only where it found one. Wavenumbers are with the slab held still, so by the reduced mass the stretch of a bond to one of its atoms is too low, by up to about half where that atom is much the lighter. Reactants and products are each at their lowest found, and apart, from runs that aren't among those timed here. Atoms count as bonded within 1.22 times the sum of their covalent radii plus 0.1 Å, and hollows of different stacking aren't told apart.", "search": "The learned potential PET-MAD began 18 scans and 40 guesses with the bonds half made, and refined the lowest, which it also tried at 24 other places. Another learned potential climbed from 32 copies of the lowest tops. DFT tried 3 of the lowest paths, and a lower one may exist. Moves between sites and conformers are taken to be faster than the step. One calculator jumped between all these structures, which is the likely cause of any warning on its trajectory's energy.", "known_errors": ["Against 15 barriers of small molecules on Ru, Rh, Ir and NiAl, derived from measurements (three are those of functionals that match molecular beams, one of them RPBE), the mean absolute error was 0.41 eV (46% of the mean size) in rev-vdW-DF2, 0.50 (55%) in r²SCAN+rVV10, 0.35 (39%) in optB88-vdW and 0.16 (18%) in RPBE. On average rev-vdW-DF2 put the 7 from the gas 0.56 eV (77%) too low, the 5 splittings on the surface 0.29 eV (31%) too low and the 3 recombinations 0.28 eV (22%) too high. In rev-vdW-DF2, 29 differences between them of over 0.2 eV (0.87 on average) were 58% off, and 86% had the right sign. So rev-vdW-DF2 missed our pass mark (0.2 eV and 25%, with differences under 50% off and 85% right in sign). RPBE met it. Trends between faces are barely tested. No measured case had a halogen, a precursor or a large ligand, or was on Mo or a silicide.", "In all 26 whole reactions that were checked against tabulated enthalpies (of metal halides, carbonyls and RuO₄), all four methods put the way from the gaseous precursor to the film too far uphill, by a mean 1.6 to 1.9 eV a molecule (47% to 57% of the mean size). Their spread doesn't show this error, and how it's shared among the steps is unknown.", "A random 162 steps were searched again on PET-MAD alone, about three times as hard and from another seed. In rev-vdW-DF2 its top was over 0.1 eV lower (about 14% of a typical barrier) in 24, and that much higher in 11. Only 10 of the lower ones were converged saddles that lead to the products, and those were at most 0.5 eV lower.", "As a test of the program alone, VASP made r²SCAN+rVV10 single points on the same structures for 1099 steps of smaller fragments without spin. Its barriers differed from our DFT code's by a mean 0.004 eV (0.6% of their mean size), and by at most 0.03."], "outcome": "The top is a saddle that was converged on DFT's forces, with a negative curvature along its mode. DFT relaxations from its two sides gave the structures before and after it. Those could stop at 0.05 eV/Å, so either may be a shelf and no true minimum.", "top_above_the_reactants_eV": {"rev-vdW-DF2": 2.23, "r²SCAN+rVV10": 2.28, "optB88-vdW": 2.29, "RPBE": 2.25, "range": "0.06 eV, 3% of their mean size (0.06 eV without RPBE)"}, "reaction_energy_eV": {"rev-vdW-DF2": 2.18, "r²SCAN+rVV10": 2.22, "optB88-vdW": 2.22, "RPBE": 2.06, "range": "0.16 eV, 7% of their mean size (0.04 eV without RPBE)", "signs": "agree"}, "rates": {"about": "By transition-state theory, at kT/h over the highest in free energy of the top and the two sides, with no tunnelling, diffusion or count of equivalent paths. Where two fragments meet, a constant is per site, and is to be multiplied by both coverages. The adsorbate's atoms vibrate harmonically on a rigid slab, with imaginary modes and those under 50 cm⁻¹ raised to that, which understates the entropy of what is loosely bound.", "°C": [200, 300, 400], "forward": {"rev-vdW-DF2_zero_point_change_to_the_top_eV": -0.06, "rev-vdW-DF2_prefactor_over_the_top_at_300_°C_per_s": "4.1e+12", "log10_rate_constant_per_s": {"rev-vdW-DF2": [-10.6, -6.5, -3.6], "r²SCAN+rVV10": [-11.0, -6.8, -3.9], "optB88-vdW": [-11.1, -6.9, -4.0], "RPBE": [-10.8, -6.6, -3.7], "range": [0.5, 0.4, 0.4], "range_without_RPBE": [0.5, 0.4, 0.4]}}, "backward": {"rev-vdW-DF2_zero_point_change_to_the_top_eV": -0.05, "rev-vdW-DF2_prefactor_over_the_top_at_300_°C_per_s": "4.0e+11", "log10_rate_constant_per_s": {"rev-vdW-DF2": [11.7, 11.6, 11.6], "r²SCAN+rVV10": [11.7, 11.6, 11.6], "optB88-vdW": [11.5, 11.5, 11.5], "RPBE": [10.1, 10.3, 10.5], "range": [1.6, 1.3, 1.1], "range_without_RPBE": [0.2, 0.1, 0.1]}}}, "in_rev-vdW-DF2": {"apart": {"TiCl*": "Ti to 4 Si and 2 Ti", "H*": "H to 1 Si and 1 Ti", "Ti*": "Ti to 4 Si and 2 Ti", "HCl*": "no bond to the slab"}, "along_the_path": {"before": {"eV_against_the_top_on_the_structures_mesh": -2.19, "parting_Ti1–Cl2_Å": 2.22, "forming_Cl2–H3_Å": 5.83, "bonded": "Ti to 4 Si and 2 Ti; H to 1 Si and 1 Ti"}, "top": {"eV_against_the_top_on_the_structures_mesh": 0.0, "parting_Ti1–Cl2_Å": 4.88, "forming_Cl2–H3_Å": 1.44, "bonded": "Ti to 4 Si and 2 Ti"}, "after": {"eV_against_the_top_on_the_structures_mesh": -0.09, "parting_Ti1–Cl2_Å": 5.35, "forming_Cl2–H3_Å": 1.32, "bonded": "Ti to 4 Si and 2 Ti"}}, "at_the_top": {"bonds_to_the_slab_Å": {"Ti1–Ti(s)": [2.52, 3.33], "Ti1–Si(s)": [2.56, 2.56, 2.65, 2.66]}, "own_bonds_Å": {"Cl2–H3": 1.44}, "bader_charge_e": 0.71, "bader_charges_e": {"Ti1": 0.97, "Cl2": -0.42, "H3": 0.16}, "work_function_eV": {"clean": 4.68, "with_it": 4.58}, "d_band_centre_of_the_bonded_atoms_when_clean_eV": 1.08, "moment_of_the_cell_μB": 0.67, "largest_move_of_a_slab_atom_Å": 0.17, "wavenumbers_cm-1": "110i 51 88 179 206 217 471 573 1136", "structure_Å": "Ti1 0.00 0.00 0.58; Cl2 0.43 -4.60 2.17; H3 1.04 -5.20 1.01; Ti(s) -0.10 0.04 -1.94; Ti(s) 2.85 -0.64 -1.01; Si(s) -1.13 -2.15 -0.50; Si(s) 1.68 1.61 -0.50; Si(s) 1.21 -2.28 0.01; Si(s) -1.96 1.57 0.06"}}, "run_times": ["a search for a fragment's poses with the learned potential PET-MAD (74 atoms): 139 s on 16 vCPUs (AMD EPYC).", "a search for a step's saddles with the learned potential PET-MAD (75 atoms): 1,516 s on 16 vCPUs (AMD EPYC).", "rev-vdW-DF2 search for a saddle and its ends in our DFT code, with the learned potential PET-MAD choosing the steps, 2 runs (75 atoms): 951 to 2,054 s each on 16 vCPUs (AMD EPYC).", "rev-vdW-DF2 relaxation of a slab in our DFT code (72 atoms): 25 s on 16 vCPUs (AMD EPYC).", "rev-vdW-DF2 single point on a slab in our DFT code, with a search for lower electronic states, 3 runs (72 to 75 atoms): 15 to 286 s each on 16 vCPUs (AMD EPYC).", "r²SCAN+rVV10 single point on a slab in our DFT code, with a search for lower electronic states, 2 runs (72 to 75 atoms): 68 to 355 s each on 16 vCPUs (AMD EPYC).", "optB88-vdW single point on a slab in our DFT code, with a search for lower electronic states, 2 runs (72 to 75 atoms): 23 to 225 s each on 16 vCPUs (AMD EPYC).", "RPBE single point on a slab in our DFT code, with a search for lower electronic states, 2 runs (72 to 75 atoms): 31 to 162 s each on 16 vCPUs (AMD EPYC).", "searches for saddles and their ends with a learned potential, and not DFT (75 atoms): 28 s on one shared H100.", "rev-vdW-DF2 force constants of an adsorbate by finite differences in our DFT code (75 atoms): 343 s on 16 vCPUs (AMD EPYC)."]}